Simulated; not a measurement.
{"formula": "ErMoO4Br", "space_group": "P-1", "property": "electric field gradients and quadrupole couplings", "method": {"name": "r²SCAN", "program": "our DFT code", "known_error": "In our tests on 74 crystals, 83 quadrupole couplings of various elements lay typically 10% from the measured ones, and within 25% four times in five, though small ones can be far off."}, "notes": ["The gradients are for atoms at rest. Vzz is the tensor's principal value of largest size. A coupling is the size of eQVzz/h, for the isotope's tabulated quadrupole moment Q (Stone, IAEA, INDC(NDS)-0833, 2021). A site's number counts its element's sites in the structure's order.", "Any hyperfine field from the 4f moments of Er is left out.", "The remaining notes are on the crystal's structure and ground state.", "Er is calculated as trivalent, with its 4f electrons held in the core, so their moment and levels are left out. Its PAW file is pslibrary's, regenerated with an added f projector that was set by agreement with VASP.", "The gap in r²SCAN is usually too narrow, but the 4f levels that are left out, above all Pr's and Tb's, can really lie inside a wide gap, and make the real one narrower still."], "caution": "Some of these results are doubtful; see the notes after them.", "values": {"sites": {"Er1": {"Vzz_1e21_V_per_m2": null}, "Er2": {"Vzz_1e21_V_per_m2": null}, "Mo1": {"Vzz_1e21_V_per_m2": 4.59, "asymmetry": 0.34, "isotope": "95Mo", "quadrupole_coupling_size_MHz": 2.44, "highest_NQR_line_MHz": 0.717}, "Mo2": {"Vzz_1e21_V_per_m2": -5.49, "asymmetry": 0.52, "isotope": "95Mo", "quadrupole_coupling_size_MHz": 2.92, "highest_NQR_line_MHz": 0.836}, "O1": {"Vzz_1e21_V_per_m2": 3.68, "asymmetry": 0.99, "isotope": "17O", "quadrupole_coupling_size_MHz": 2.28, "highest_NQR_line_MHz": 0.603}, "O2": {"Vzz_1e21_V_per_m2": -3.15, "asymmetry": 0.63, "isotope": "17O", "quadrupole_coupling_size_MHz": 1.95, "highest_NQR_line_MHz": 0.548}, "O3": {"Vzz_1e21_V_per_m2": 3.79, "asymmetry": 0.54, "isotope": "17O", "quadrupole_coupling_size_MHz": 2.35, "highest_NQR_line_MHz": 0.67}, "O4": {"Vzz_1e21_V_per_m2": 2.43, "asymmetry": 0.61, "isotope": "17O", "quadrupole_coupling_size_MHz": 1.5, "highest_NQR_line_MHz": 0.424}, "O5": {"Vzz_1e21_V_per_m2": 3.1, "asymmetry": 0.61, "isotope": "17O", "quadrupole_coupling_size_MHz": 1.92, "highest_NQR_line_MHz": 0.541}, "O6": {"Vzz_1e21_V_per_m2": 2.71, "asymmetry": 0.68, "isotope": "17O", "quadrupole_coupling_size_MHz": 1.67, "highest_NQR_line_MHz": 0.467}, "O7": {"Vzz_1e21_V_per_m2": 2.53, "asymmetry": 0.62, "isotope": "17O", "quadrupole_coupling_size_MHz": 1.57, "highest_NQR_line_MHz": 0.441}, "O8": {"Vzz_1e21_V_per_m2": 2.88, "asymmetry": 0.76, "isotope": "17O", "quadrupole_coupling_size_MHz": 1.78, "highest_NQR_line_MHz": 0.491}, "Br1": {"Vzz_1e21_V_per_m2": 8.83, "asymmetry": 0.27, "Vzz_axis": "at 37° to its shortest bond (to Er)", "isotope": "79Br", "quadrupole_coupling_size_MHz": 65.9, "highest_NQR_line_MHz": 33.4}, "Br2": {"Vzz_1e21_V_per_m2": 13.3, "asymmetry": 0.16, "Vzz_axis": "at 20° to its shortest bond (to Er)", "isotope": "79Br", "quadrupole_coupling_size_MHz": 99.0, "highest_NQR_line_MHz": 49.7}}}, "structure": {"cell": {"a": 6.906, "b": 7.174, "c": 10.743, "alpha": 102.63, "beta": 107.96, "gamma": 95.22}, "sites": [["Er", "2i", 0.1217, 0.3353, 0.2341], ["Er", "2i", 0.1668, 0.0998, 0.7314], ["Mo", "2i", 0.2251, 0.817, 0.1335], ["Mo", "2i", 0.2713, 0.5849, 0.6264], ["O", "2i", 0.0898, 0.0095, 0.1841], ["O", "2i", 0.1483, 0.6289, 0.1988], ["O", "2i", 0.1562, 0.7781, 0.703], ["O", "2i", 0.1544, 0.7364, 0.9576], ["O", "2i", 0.1668, 0.5033, 0.4483], ["O", "2i", 0.2288, 0.393, 0.697], ["O", "2i", 0.463, 0.3458, 0.3318], ["O", "2i", 0.5071, 0.1088, 0.796], ["Br", "2i", 0.2363, -0.0072, 0.478], ["Br", "2i", 0.314, 0.2801, 0.0169]], "relaxed_in": "r²SCAN", "starting_structure": "a calculated one from the Materials Project"}, "ground_state": {"method": "r²SCAN", "program": "our DFT code", "energy_above_hull_meV_per_atom": 0, "magnetic_order_without_4f_moments": "none"}, "notes_on_the_results": {"notes": ["In 10²¹ V/m², Vzz comes out as −14.8 (asymmetry 0.86) at Er1 and −16.5 (asymmetry 0.56) at Er2. That isn't given as a value, since the 4f electrons are frozen as a round shell, which leaves out their own gradient.", "By Löwdin's projections, Br1's p orbital along the axis of Vzz holds 1.75 electrons, and the two across it 1.85 each on average; Br2's p orbital along the axis of Vzz holds 1.74 electrons, and the two across it 1.87 each on average. These counts move charge from anions to cations, so they compare only between sites with like neighbours, and to about 0.03 electron. In our tests an imbalance of under 0.2 electron followed the gradient poorly.", "Where the asymmetry is near 1, Vzz's sign and axis say little.", "The remaining notes are on the crystal's structure and ground state.", "Learned potentials relaxed some other structures of this formula and put them higher, and DFT didn't calculate them, so one may still be lower."]}, "run_times": {"this_property": ["Our DFT code, r²SCAN single point with electric field gradients (28 atoms, 84 k-points): 24 s on 16 vCPUs (AMD EPYC).", "Our DFT code, r²SCAN single point (28 atoms, 84 k-points): 41 s on 16 vCPUs (AMD EPYC).", "Together these used 17 vCPU-minutes."]}}